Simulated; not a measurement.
{"material": "amorphous SiO₂/largely crystalline HfO₂ with an oxide layer of 75% Sr and 25% Lu", "family": "dipole layers between amorphous silica and largely crystalline hafnia", "design": {"dopant": "Sr", "codopant": "Lu", "share": 25}, "added_cations_1e14_per_cm2": {"Lu": 1.81, "Sr": 5.44}, "method": "Learned potentials made this structure. NEP89 quenched the two films, and PET-MAD relaxed them, and then, with every mass set to 25 u, melted the middle of the stack at 5000 K, held it at 3200 K for 4.5 ps, cooled it to 1400 K in 9 ps and then to 100 K, and relaxed it. r²SCAN at 500 eV (PAW, Γ point, dipole correction) then relaxed it for up to 12 steps, towards 0.12 eV/Å. Atoms tagged 0 stayed where the potentials put them, and those tagged 2 moved as one body. The undoped stacks' and crystalline oxides' values were calculated beforehand in the DFT code, with the same PAW files. A threshold shift is the vacuum step of a blank, which is the same stack with a layer of HfO₂, less this stack's.", "check_against_measurements": "This method missed its check: for six elements, differences between mean shifts were 0.32 V off, where 0.25 was allowed and predicting no change gives 0.44. That supports a large change's direction, and not its size. The other quantities are unchecked. No measured shift was compared for Lu. Measured with Sr alone, in other stacks: the most negative of five caps of unknown dose (Kirsch et al., Applied Physics Letters, 2008), whose shifts were 0.25 to 0.6 V in size (Sivasubramani et al., VLSI Symposium 2007).", "limits": "There is no silicon channel, gate metal or fixed charge, and the layer was put at the interface by hand. The potentials have no explicit long-range electrostatics. PET-MAD's energies favour large dipoles more than r²SCAN's do, so it probably exaggerates differences between layers. The slab's free faces can set its gap. The melt's height is fixed by an assumed volume for each oxide, which the added thickness mostly repeats.", "note": "This is one small glass. Its step scatters from glass to glass by 0.6 to 1.2 V, depending on the layer, so only the mean of many is a prediction. A state's shares are as the DFT code divides it among the atoms, and another division would give other shares.", "zero_of_the_shifts": "The blank only adds HfO₂ to HfO₂, which should shift nothing, yet its vacuum step lies 0.26 ± 0.05 V from that of the stack with no layer, for an unknown cause. So the zero of these shifts is unsure by about that much, and those from the blank were mostly more negative than the measured ones.", "threshold_shift_of_all_cells_V": {"mean": -1.041, "standard_error": 0.085, "cells": 128, "mean_from_the_stack_with_no_layer": -0.776}, "r2SCAN": {"vacuum_step_hafnia_less_silica_eV": -1.276, "slab_gap_eV": 4.052, "highest_filled_state_shares": {"O": 0.93, "Si": 0.02, "Hf": 0.0, "Lu": 0.03, "Sr": 0.01}, "lowest_empty_state_shares": {"O": 0.39, "Si": 0.0, "Hf": 0.6, "Lu": 0.0, "Sr": 0.01}, "threshold_shift_V": -0.384, "largest_force_left_eV_per_angstrom": 0.082, "dopants": {"Lu": {"effective_coordination_number": 5.26, "oxygen_bond_angstrom": 2.19, "share_of_its_oxygens_on_Si": 0.45, "share_of_its_oxygens_on_Hf": 0.55}, "Sr": {"effective_coordination_number": 5.18, "oxygen_bond_angstrom": 2.539, "share_of_its_oxygens_on_Si": 0.54, "share_of_its_oxygens_on_Hf": 0.54}}, "Si_O_Si_bridges": 42, "oxygens_on_one_Si": 12, "O_O_bonds": 0}, "structure_from_the_learned_potentials": {"cell_angstrom": [10.5, 10.5, 29.0], "elements": "O O O O O O Si O O O O Si O Si O O O O O O Si Si O O O Si O O Si Si O O Si O O O Si Si O O O Si O Si O Si O O O O O Si Si Si O O Si Si O Si O Si O Si O O O Si O O O Si O Hf Hf O O Hf O Hf Hf O O Hf O O Hf O O O O O Hf Hf Hf O O O O O O Hf O Hf O O O Hf O Hf O Hf Hf Hf O O Hf O O O O O O Hf O O O O O O O O Hf O O O Hf Hf O O Hf Hf O O O O Lu O Sr Lu Sr O Sr Sr Sr O O O Sr O O", "tags": "01110010100100101010101110010100001011001011010001100111001001001101110112221122112222222111111122212222122211122111112121111222112112212122211111111111111111111", "positions_angstrom": [[5.513, 0.102, 5.518], [9.891, 0.576, 9.879], [9.201, 4.749, 12.523], [6.407, 7.278, 10.203], [1.048, 9.253, 6.282], [4.401, 6.578, 8.407], [4.361, 3.617, 9.664], [0.268, 1.223, 5.477], [4.949, 2.354, 10.44], [9.171, 1.807, 7.464], [7.974, 6.078, 5.349], [4.17, 9.871, 16.225], [6.774, 4.021, 6.328], [9.333, 6.546, 8.091], [6.796, 1.602, 12.358], [2.059, 8.61, 8.596], [8.188, 7.121, 12.034], [5.366, 3.629, 8.409], [9.067, 6.437, 9.676], [2.837, 3.448, 8.969], [5.058, 7.702, 9.377], [8.251, 4.642, 6.128], [4.351, 4.766, 10.831], [6.656, 4.944, 12.085], [4.786, 3.754, 13.45], [6.03, 10.327, 8.533], [4.247, 4.987, 6.365], [6.239, 0.155, 10.117], [10.263, 1.562, 8.616], [2.359, 9.044, 10.068], [8.074, 7.434, 7.536], [4.642, 2.486, 6.11], [9.298, 1.867, 5.843], [9.106, 3.44, 5.406], [9.456, 10.119, 12.361], [2.879, 0.58, 6.017], [5.701, 1.224, 11.266], [0.378, 4.733, 12.567], [4.71, 0.629, 7.992], [7.489, 8.835, 5.422], [2.627, 9.354, 16.171], [4.408, 0.924, 6.402], [0.889, 8.899, 10.841], [2.831, 0.818, 11.75], [7.22, 0.104, 7.479], [5.015, 4.951, 12.363], [5.75, 8.758, 8.295], [9.016, 5.047, 7.517], [2.831, 7.26, 6.461], [2.208, 2.271, 11.306], [2.811, 0.051, 10.307], [1.318, 0.357, 6.398], [1.547, 7.996, 7.188], [1.635, 3.298, 10.161], [0.962, 6.067, 13.264], [1.075, 4.531, 11.088], [7.268, 7.373, 6.103], [4.265, 6.544, 6.785], [7.492, 6.192, 14.302], [5.257, 3.793, 6.796], [1.049, 0.831, 7.935], [7.878, 5.693, 12.839], [5.643, 7.14, 6.142], [7.098, 10.354, 5.867], [2.047, 0.118, 12.935], [3.793, 8.188, 10.395], [0.276, 7.023, 7.471], [9.896, 9.758, 10.872], [4.525, 6.319, 13.068], [0.297, 2.902, 9.332], [8.124, 0.929, 5.205], [8.026, 7.427, 10.449], [2.292, 10.067, 19.975], [0.521, 1.888, 23.364], [0.522, 7.143, 23.362], [5.774, 3.041, 23.786], [7.487, 9.606, 18.005], [5.667, 3.348, 18.213], [9.275, 8.292, 23.787], [9.272, 9.728, 22.258], [0.58, 9.063, 19.578], [0.354, 8.648, 17.628], [2.266, 8.29, 23.788], [7.521, 7.144, 23.367], [7.521, 0.639, 21.778], [4.021, 0.638, 21.776], [2.272, 4.477, 22.265], [5.772, 8.292, 23.795], [9.272, 5.85, 23.736], [5.684, 4.638, 20.115], [5.949, 1.753, 19.464], [1.475, 5.731, 17.696], [5.824, 8.456, 18.184], [2.184, 7.604, 17.262], [7.558, 0.43, 19.563], [3.901, 7.528, 18.285], [7.525, 3.365, 21.971], [4.022, 5.89, 21.78], [0.525, 5.881, 21.783], [7.364, 4.394, 18.181], [0.523, 3.356, 21.973], [4.021, 7.141, 23.367], [5.769, 0.601, 23.732], [2.27, 9.726, 22.257], [3.566, 2.275, 18.659], [0.522, 8.605, 21.964], [2.274, 5.848, 23.737], [5.773, 4.481, 22.261], [9.346, 6.897, 18.999], [4.125, 0.625, 19.608], [5.931, 7.14, 19.763], [5.771, 9.729, 22.263], [9.275, 4.479, 22.264], [7.552, 5.828, 19.539], [7.115, 6.973, 17.482], [9.168, 4.732, 20.234], [2.335, 3.77, 18.079], [5.758, 9.799, 20.052], [2.27, 3.038, 23.794], [7.244, 0.681, 14.914], [4.022, 3.364, 21.976], [2.606, 6.698, 15.542], [9.798, 5.84, 16.148], [4.169, 6.007, 19.692], [2.435, 4.826, 20.105], [9.27, 0.598, 23.731], [4.022, 8.612, 21.978], [0.521, 0.631, 21.779], [9.844, 1.43, 15.628], [8.34, 1.482, 18.077], [7.52, 5.891, 21.783], [1.868, 3.391, 16.228], [9.036, 7.407, 16.989], [9.272, 3.04, 23.791], [5.77, 5.85, 23.735], [4.505, 10.21, 17.826], [7.522, 1.895, 23.36], [0.446, 5.565, 19.624], [7.521, 8.612, 21.976], [2.27, 0.596, 23.729], [4.021, 1.891, 23.361], [8.451, 0.282, 16.369], [4.204, 0.662, 15.277], [0.523, 3.646, 18.811], [5.787, 3.113, 16.263], [4.433, 0.714, 12.215], [5.574, 2.004, 14.413], [9.275, 9.832, 20.136], [9.102, 1.869, 13.146], [1.134, 5.171, 15.284], [7.567, 8.879, 13.688], [0.622, 3.537, 13.65], [9.343, 3.447, 17.152], [2.636, 7.822, 13.329], [1.703, 1.272, 15.023], [1.553, 7.382, 19.652], [4.213, 4.828, 17.981], [8.675, 8.878, 10.195], [5.342, 5.74, 15.452], [8.855, 8.915, 15.689], [5.265, 8.658, 16.051]]}, "structure_after_r2SCAN": {"cell_angstrom": [10.5, 10.5, 29.0], "elements": "O O O O O O Si O O O O Si O Si O O O O O O Si Si O O O Si O O Si Si O O Si O O O Si Si O O O Si O Si O Si O O O O O Si Si Si O O Si Si O Si O Si O Si O O O Si O O O Si O Hf Hf O O Hf O Hf Hf O O Hf O O Hf O O O O O Hf Hf Hf O O O O O O Hf O Hf O O O Hf O Hf O Hf Hf Hf O O Hf O O O O O O Hf O O O O O O O O Hf O O O Hf Hf O O Hf Hf O O O O Lu O Sr Lu Sr O Sr Sr Sr O O O Sr O O", "tags": "01110010100100101010101110010100001011001011010001100111001001001101110112221122112222222111111122212222122211122111112121111222112112212122211111111111111111111", "positions_angstrom": [[5.513, 0.102, 5.518], [9.89, 0.592, 9.882], [9.357, 4.814, 12.363], [6.422, 7.279, 10.181], [1.048, 9.253, 6.282], [4.401, 6.578, 8.407], [4.36, 3.631, 9.649], [0.268, 1.223, 5.477], [4.918, 2.345, 10.403], [9.171, 1.807, 7.464], [7.974, 6.078, 5.349], [4.656, 9.784, 15.978], [6.774, 4.021, 6.328], [9.333, 6.546, 8.091], [6.896, 1.712, 12.228], [2.059, 8.61, 8.596], [8.232, 7.155, 11.988], [5.366, 3.629, 8.409], [9.073, 6.425, 9.668], [2.837, 3.448, 8.969], [5.064, 7.7, 9.375], [8.251, 4.642, 6.128], [4.433, 4.796, 10.785], [6.82, 4.914, 11.946], [4.932, 3.855, 13.391], [6.03, 10.327, 8.533], [4.247, 4.987, 6.365], [6.281, 0.172, 10.096], [10.263, 1.562, 8.616], [2.376, 9.058, 10.054], [8.074, 7.434, 7.536], [4.642, 2.486, 6.11], [9.298, 1.867, 5.843], [9.106, 3.44, 5.406], [9.456, 10.067, 12.314], [2.879, 0.58, 6.017], [5.759, 1.267, 11.208], [0.51, 4.812, 12.466], [4.71, 0.629, 7.992], [7.489, 8.835, 5.422], [3.133, 9.212, 15.879], [4.408, 0.924, 6.402], [0.904, 8.931, 10.801], [2.912, 0.811, 11.685], [7.22, 0.104, 7.479], [5.19, 5.006, 12.262], [5.75, 8.758, 8.295], [9.016, 5.047, 7.517], [2.831, 7.26, 6.461], [2.202, 2.239, 11.279], [2.881, 0.056, 10.24], [1.318, 0.357, 6.398], [1.547, 7.996, 7.188], [1.653, 3.284, 10.132], [1.17, 6.125, 13.133], [1.189, 4.577, 10.992], [7.268, 7.373, 6.103], [4.265, 6.544, 6.785], [7.695, 6.084, 14.231], [5.257, 3.793, 6.796], [1.049, 0.831, 7.935], [8.018, 5.681, 12.73], [5.643, 7.14, 6.142], [7.098, 10.354, 5.867], [2.159, 0.04, 12.848], [3.804, 8.189, 10.396], [0.276, 7.023, 7.471], [9.904, 9.739, 10.829], [4.824, 6.433, 12.911], [0.295, 2.9, 9.333], [8.124, 0.929, 5.205], [8.039, 7.442, 10.409], [2.767, 9.959, 19.703], [1.009, 1.824, 23.073], [1.01, 7.079, 23.071], [6.262, 2.977, 23.494], [7.946, 9.586, 17.758], [6.167, 3.289, 17.991], [9.763, 8.229, 23.496], [9.76, 9.664, 21.967], [1.057, 8.942, 19.339], [0.864, 8.613, 17.366], [2.754, 8.227, 23.497], [8.009, 7.08, 23.076], [8.009, 0.575, 21.486], [4.508, 0.575, 21.484], [2.759, 4.413, 21.974], [6.26, 8.228, 23.504], [9.76, 5.786, 23.445], [6.159, 4.578, 19.836], [6.391, 1.673, 19.218], [1.981, 5.619, 17.419], [6.31, 8.394, 17.993], [2.66, 7.506, 17.016], [8.042, 0.396, 19.303], [4.449, 7.378, 17.897], [8.013, 3.301, 21.68], [4.509, 5.826, 21.489], [1.012, 5.818, 21.492], [7.836, 4.363, 17.932], [1.011, 3.292, 21.682], [4.509, 7.077, 23.076], [6.256, 0.537, 23.441], [2.758, 9.662, 21.966], [4.004, 2.148, 18.375], [1.009, 8.542, 21.673], [2.762, 5.784, 23.446], [6.261, 4.417, 21.97], [9.893, 6.905, 18.81], [4.592, 0.546, 19.341], [6.367, 7.078, 19.551], [6.259, 9.665, 21.972], [9.763, 4.415, 21.973], [8.044, 5.808, 19.266], [7.657, 6.956, 17.361], [9.65, 4.677, 19.936], [2.809, 3.653, 17.793], [6.248, 9.725, 19.78], [2.757, 2.974, 23.502], [7.572, 0.728, 14.711], [4.51, 3.3, 21.685], [3.051, 6.605, 15.29], [10.274, 5.868, 15.963], [4.625, 5.929, 19.402], [2.91, 4.719, 19.829], [9.758, 0.534, 23.44], [4.51, 8.548, 21.687], [1.009, 0.568, 21.488], [10.218, 1.388, 15.411], [8.742, 1.498, 17.827], [8.008, 5.827, 21.492], [2.361, 3.266, 15.945], [9.542, 7.439, 16.785], [9.76, 2.976, 23.499], [6.258, 5.786, 23.444], [4.95, 10.08, 17.586], [8.01, 1.831, 23.069], [0.943, 5.466, 19.328], [8.008, 8.549, 21.685], [2.758, 0.532, 23.438], [4.508, 1.827, 23.07], [8.797, 0.279, 16.126], [4.61, 0.62, 15.108], [0.977, 3.567, 18.492], [6.253, 3.095, 16.044], [4.514, 0.736, 12.17], [5.854, 2.058, 14.23], [9.764, 9.786, 19.845], [9.327, 1.843, 12.99], [1.572, 5.086, 15.065], [7.62, 8.801, 13.707], [0.75, 3.613, 13.542], [9.756, 3.431, 16.831], [2.89, 7.845, 13.175], [2.061, 1.039, 14.999], [2.133, 7.286, 19.325], [4.675, 4.716, 17.726], [8.697, 8.88, 10.103], [5.544, 5.69, 15.31], [9.245, 8.915, 15.474], [5.82, 8.656, 15.744]]}, "run_times": ["melt and quench of 2 cells with the learned potential PET-MAD, 64 runs (161 atoms): 2,335 to 5,266 s each on 4 vCPUs (AMD EPYC, Intel Xeon).", "r²SCAN relaxation, 128 runs (161 atoms): 110 to 1,275 s each on 16 vCPUs (AMD EPYC, Intel Xeon).", "HSE06 single point, 4 runs (161 atoms): 382 to 676 s each on 16 vCPUs (AMD EPYC)."]}